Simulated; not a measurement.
{"formula": "K3Sc2UTe6", "space_group": "C2/m", "property": "Bader charges", "method": {"name": "r²SCAN+rVV10, with Bader's analysis of the density", "program": "our DFT code", "known_error": "In our tests on over 100 crystals, our DFT code's and VASP's mean charges of an element differed by 0.01 e in the median, and by about 0.3 e at most, in perchlorates, where our DFT code's match a calculation with all the electrons."}, "notes": ["A Bader charge is not an oxidation state: in a salt it's usually smaller, and in an alloy it also counts how the atoms share the space.", "Our own script averages the atoms' charges, and gives any maximum of the density on a bond between two like atoms of a non-metal or metalloid to those atoms.", "The values leave out spin–orbit coupling.", "The remaining notes are on the crystal's structure and ground state.", "A partly filled 5f shell has several states in r²SCAN, and a calculation can end in one that is up to 0.1 eV per atom above the lowest, with another gap and another ranking of the magnetic orders.", "The ground state's moments on uranium are the spins alone, without the orbital moments that spin–orbit coupling brings. The real moments on uranium, and their order, may be quite different, or they may vanish.", "r²SCAN+rVV10 can choose the wrong magnetic order, or give one to a crystal that really has none."], "caution": "The crystal's structure or ground state is in some doubt; see the notes after the results.", "values": {"mean_charges_e": {"K": 0.79, "Sc": 1.72, "U": 1.72, "Te": -1.25}, "mean_basin_volumes_Å3": {"K": 22.2, "Sc": 12.3, "U": 24.1, "Te": 48.2}}, "structure": {"cell": {"a": 7.598, "b": 13.161, "c": 8.477, "beta": 107.46}, "sites": [["K", "2a", 0, 0, 0], ["K", "4g", 0, 0.3391, 0], ["Sc", "4h", 0, 0.1675, 0.5], ["U", "2d", 0, 0.5, 0.5], ["Te", "4i", 0.2169, 0, 0.7045], ["Te", "8j", 0.2448, 0.3244, 0.7067]], "relaxed_in": "r²SCAN+rVV10", "starting_structure": "a calculated one from the Alexandria database"}, "ground_state": {"method": "r²SCAN+rVV10", "program": "our DFT code", "energy_above_hull_meV_per_atom": 10, "magnetic_order": "antiferromagnetic"}, "notes_on_the_results": {"notes": ["The remaining notes are on the crystal's structure and ground state.", "The ground state's band edges weren't searched for again with spin–orbit coupling, so its gap with that may be too wide.", "In r²SCAN+rVV10, a gap as narrow as this crystal's is often half the real one, or less."]}, "run_times": {"this_property": ["Our DFT code, r²SCAN+rVV10 single point with Bader charges (24 atoms, 64 k-points, spin-polarised): 5.0 min on 16 vCPUs (Intel Xeon)."]}}